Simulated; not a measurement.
{"formula": "Zr4C3", "space_group": "C2/m", "property": "electric field gradients and quadrupole couplings", "method": {"name": "r²SCAN", "program": "dft", "known_error": "In our tests on 74 crystals, 83 quadrupole couplings of various elements lay typically 10% from the measured ones, and within 25% four times in five, though small ones can be far off."}, "notes": ["The gradients are for atoms at rest. Vzz is the tensor's principal value of largest size. A coupling is the size of eQVzz/h, for the isotope's tabulated quadrupole moment Q (Stone, IAEA, INDC(NDS)-0833, 2021). A site's number counts its element's sites in the structure's order."], "caution": "Some of these results are doubtful; see the notes after them.", "structure": {"cell": {"a": 9.453, "b": 13.346, "c": 8.155, "beta": 125.13}, "sites": [["Zr", "4g", 0, 0.1249, 0], ["Zr", "4g", 0, 0.3656, 0], ["Zr", "4i", 0.1154, 0, 0.7497], ["Zr", "4i", 0.3562, 0, 0.232], ["Zr", "8j", 0.1306, 0.2455, 0.76], ["Zr", "8j", 0.2356, 0.1297, 0.491], ["C", "4h", 0, 0.127, 0.5], ["C", "4i", 0.1299, 0, 0.2557], ["C", "8j", 0.1236, 0.2514, 0.2517], ["C", "8j", 0.2469, 0.3766, 0.9991]], "relaxed_in": "r²SCAN", "starting_structure": "a calculated one from the Open Quantum Materials Database"}, "values": {"sites": {"Zr1": {"Vzz_1e21_V_per_m2": -0.27, "asymmetry": 0.93, "Vzz_axis": "along b", "isotope": "91Zr", "quadrupole_coupling_size_MHz": 1.16, "highest_NQR_line_MHz": 0.311}, "Zr2": {"Vzz_1e21_V_per_m2": -8.02, "asymmetry": 0.04, "Vzz_axis": "along a (towards a neighbouring C)", "isotope": "91Zr", "quadrupole_coupling_size_MHz": 34.1, "highest_NQR_line_MHz": 10.2}, "Zr3": {"Vzz_1e21_V_per_m2": 7.97, "asymmetry": 0.01, "Vzz_axis": "along a (towards a neighbouring C)", "isotope": "91Zr", "quadrupole_coupling_size_MHz": 33.9, "highest_NQR_line_MHz": 10.2}, "Zr4": {"Vzz_1e21_V_per_m2": -1.23, "asymmetry": 0.38, "Vzz_axis": "at 40° to its shortest bond (to C)", "isotope": "91Zr", "quadrupole_coupling_size_MHz": 5.25, "highest_NQR_line_MHz": 1.53}, "Zr5": {"Vzz_1e21_V_per_m2": 8.34, "asymmetry": 0.07, "Vzz_axis": "towards a neighbouring C", "isotope": "91Zr", "quadrupole_coupling_size_MHz": 35.5, "highest_NQR_line_MHz": 10.6}, "Zr6": {"Vzz_1e21_V_per_m2": -8.53, "asymmetry": 0.03, "Vzz_axis": "towards a neighbouring C", "isotope": "91Zr", "quadrupole_coupling_size_MHz": 36.3, "highest_NQR_line_MHz": 10.9}, "C1": {"Vzz_1e21_V_per_m2": -0.83, "asymmetry": 0.31}, "C2": {"Vzz_1e21_V_per_m2": -0.82, "asymmetry": 0.33}, "C3": {"Vzz_1e21_V_per_m2": -0.81, "asymmetry": 0.32}, "C4": {"Vzz_1e21_V_per_m2": -0.8, "asymmetry": 0.29}}}, "ground_state": {"method": "r²SCAN", "program": "dft", "energy_above_hull_meV_per_atom": 0, "magnetic_order": "none"}, "notes_on_the_results": {"notes": ["At C1, C2, C3 and C4, a coarser mesh of k-points may change the gradient by up to a quarter, or by 0.04 × 10²¹ V/m² where it is small.", "Where the asymmetry is near 1, Vzz's sign and axis say little."]}, "run_times": {"this_property": ["r²SCAN single point with electric field gradients, 2 runs (28 atoms): 14 s (5×5×5 k-mesh) and 32 s (256 k-points) on 16 vCPUs (AMD EPYC)."]}}